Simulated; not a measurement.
{"formula": "LaCrGe3", "space_group": "P6_3/mmc", "property": "magnetic moments under pressure", "method": {"name": "r²SCAN, from cells of slightly less and more volume with the shape and atoms relaxed, at 0 K", "program": "dft", "known_error": "In our tests of r²SCAN on three strongly magnetic metals, the net moment's fall with pressure was within 12% of the measured one in two of them, but three times too small in YFe₂, and in 29 crystals whose d ln m/d ln V was 1 or more, another meta-GGA found no magnetic order in half, and typically differed by a factor of two in the rest."}, "notes": ["The remaining notes are on the crystal's structure and ground state.", "r²SCAN puts the magnetic metals Cr, Fe and Co too low in energy beside many of their compounds, so one that has been made can seem unstable, most of all where that element is among its competing phases.", "r²SCAN can give a metal moments that are too large, or that the real one lacks, and can choose the wrong order."], "caution": "The crystal's structure or ground state is in some doubt; see the notes after the results.", "values": {"log_moment_slope_with_log_volume": 1.43, "hydrostatic_bulk_modulus_GPa": 76.5}, "structure": {"cell": {"a": 6.2, "c": 5.946}, "sites": [["La", "2c", "1/3", "2/3", 0.25], ["Cr", "2a", 0, 0, 0], ["Ge", "6h", 0.8045, 0.609, 0.25]], "relaxed_in": "r²SCAN", "starting_structure": "a measured one from the Crystallography Open Database"}, "ground_state": {"method": "r²SCAN", "program": "dft", "energy_above_hull_meV_per_atom": 4, "magnetic_order": "antiferromagnetic"}, "notes_on_the_results": {"notes": ["With 2% less and more volume (steps of 0.02 in ln V), and the shape and atoms relaxed, in the same magnetic order, the pressure changes by +1.61 and −1.45 GPa, which is a bulk modulus of 76.5 GPa. Each 1% of volume changes a by 0.26% and c by 0.49%.", "The integral of the spin density's size, which is 0.73 μB per atom, changes by −2.89% when squeezed and by +2.82% when stretched, so d ln m/d ln V is 1.43.", "The remaining notes are on the crystal's structure and ground state.", "In its magnetic order, a distortion shifts atoms by up to 0.01 Å, which is averaged out in the structure that is given."]}, "run_times": {"this_property": ["r²SCAN relaxation in a fixed cell, 5 runs (20 atoms, 320 k-points, spin-polarised): from 36 s (1 step) to 57 s (3 steps) on 16 vCPUs (AMD EPYC), summing to 3.6 min."]}}